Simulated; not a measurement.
{"formula": "SrBi2Nb2O9", "space_group": "Cmc2_1", "property": "a U for most anions' p and metals' d shells, and the gap", "method": {"name": "ACBN0, starting from the crystal as relaxed in r²SCAN", "program": "Octopus 16.4; Quantum ESPRESSO 7.5", "run_in": "PBEsol+U by ACBN0", "as_run": ["Octopus calculated a U, less its J, for each shell below, from its own orbitals and occupations by ACBN0, self-consistently in PBEsol, without spin or spin–orbit coupling and with no atom moved."], "by_quantity": ["band gap: PBEsol with ACBN0's U's"], "in_general": "ACBN0 gives most anions' p shells and most metals' filled or filling d shells a U, from their Hartree–Fock energy, self-consistently in PBEsol without spin–orbit coupling. Its orbitals aren't orthogonalised, which can change gaps by 1 eV. A magnet starts from its ground state's order, and its orbitals' states aren't searched. On 67 crystals, four magnetic, our tests missed measured gaps by 0.5 eV on average, and by up to 2.4. Octopus calculates the U's and the bands, and Quantum ESPRESSO checks the gap with the same U's. Our own scripts read the gaps from them."}, "notes": ["Octopus calculated a U, less its J, for each shell below, from its own orbitals and occupations by ACBN0, self-consistently in PBEsol, without spin or spin–orbit coupling and with no atom moved.", "The band edges were sought on the k-mesh, and at the ground state's own edges and nearest valleys."], "values": {"band_gap_by_ACBN0_in_eV": 2.69, "mean_U_of_the_most_electronegative_anion's_p_shell_by_ACBN0_in_eV": 7.6}, "structure": {"cell": {"a": 24.981, "b": 5.573, "c": 5.591}, "sites": [["Sr", "4a", 0, 0.25, 0], ["Bi", "8b", 0.1998, 0.2188, 0.078], ["Nb", "8b", 0.0835, 0.2504, 0.4966], ["O", "4a", 0, 0.297, 0.4636], ["O", "8b", 0.0675, 0.0188, 0.7378], ["O", "8b", 0.0847, 0.4754, 0.1987], ["O", "8b", 0.1567, 0.1833, 0.4613], ["O", "8b", 0.2501, 0.479, 0.2829]], "relaxed_in": "r²SCAN", "starting_structure": "a calculated one from the Materials Project"}, "notes_on_the_results": {"notes": ["Hubbard U: Bi 5d 15.50, Nb 4d 0.50, O1 2p 7.75, O2 2p 7.89, O3 2p 8.12, O4 2p 7.50 and O5 2p 6.98 eV. No other shell gets one. A state counts towards a U by its share on that shell, so the U is smaller, often by half, where the shell's band mixes with another.", "Band gap: those U's give 2.69 eV (Quantum ESPRESSO, which checks it, gives 2.69 eV). It is direct. In plain PBEsol, on the same structure, the gap is 2.41 eV."]}, "run_times": {"this_calculation": ["Octopus, PBEsol ACBN0 self-consistent DFT+U ground state with a second run without U (28 atoms, 32 k-points, 34×76×34 real-space grid): 2.9 h on 32 vCPUs (Intel Xeon)."]}}